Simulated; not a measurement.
{"formula": "Ca3Zn8In3", "space_group": "Immm", "property": "electric field gradients and quadrupole couplings", "method": {"name": "r²SCAN", "program": "dft", "known_error": "In our tests on 74 crystals, 83 quadrupole couplings of various elements lay typically 10% from the measured ones, and within 25% four times in five, though small ones can be far off."}, "notes": ["The gradients are for atoms at rest. Vzz is the tensor's principal value of largest size. A coupling is the size of eQVzz/h, for the isotope's tabulated quadrupole moment Q (Stone, IAEA, INDC(NDS)-0833, 2021). A site's number counts its element's sites in the structure's order.", "Spin–orbit coupling is left out, which can move the gradients at and beside In. In our tests it moved some heavy elements' by next to nothing, and Bi's in Bi₂Se₃ by over half."], "caution": "Some of these results are doubtful; see the notes after them.", "values": {"sites": {"Ca1": {"Vzz_1e21_V_per_m2": 1.26, "asymmetry": 0.62, "isotope": "43Ca", "quadrupole_coupling_size_MHz": 1.24, "highest_NQR_line_MHz": 0.255}, "Ca2": {"Vzz_1e21_V_per_m2": -1.05, "asymmetry": 0.6, "isotope": "43Ca", "quadrupole_coupling_size_MHz": 1.03, "highest_NQR_line_MHz": 0.213}, "Zn1": {"Vzz_1e21_V_per_m2": 2.57, "asymmetry": 0.2, "isotope": "67Zn", "quadrupole_coupling_size_MHz": 7.59, "highest_NQR_line_MHz": 2.26}, "Zn2": {"Vzz_1e21_V_per_m2": 1.39, "asymmetry": 0.71, "isotope": "67Zn", "quadrupole_coupling_size_MHz": 4.11, "highest_NQR_line_MHz": 1.14}, "In1": {"Vzz_1e21_V_per_m2": -4.8, "asymmetry": 0.46, "Vzz_axis": "along c", "isotope": "115In", "quadrupole_coupling_size_MHz": 89.6, "highest_NQR_line_MHz": 14.7}, "In2": {"Vzz_1e21_V_per_m2": -7.21, "asymmetry": 0.28, "Vzz_axis": "along c", "isotope": "115In", "quadrupole_coupling_size_MHz": 135, "highest_NQR_line_MHz": 22.3}}}, "structure": {"cell": {"a": 4.379, "b": 9.8, "c": 13.222}, "sites": [["Ca", "2a", 0, 0, 0], ["Ca", "4i", 0, 0, 0.302], ["Zn", "8l", 0, 0.2654, 0.151], ["Zn", "8l", 0, 0.3711, 0.3307], ["In", "2d", 0.5, 0, 0.5], ["In", "4h", 0, 0.2199, 0.5]], "relaxed_in": "r²SCAN", "starting_structure": "a calculated one from the Alexandria database"}, "ground_state": {"method": "r²SCAN", "program": "dft", "energy_above_hull_meV_per_atom": 58, "magnetic_order": "none"}, "notes_on_the_results": {"notes": ["By Löwdin's projections, In1's p orbital along the axis of Vzz holds 1.06 electrons, and the two across it 0.76 each on average; In2's p orbital along the axis of Vzz holds 1.13 electrons, and the two across it 0.94 each on average. These counts move charge from anions to cations, so they compare only between sites with like neighbours, and to about 0.03 electron. In our tests such counts followed large changes of a gradient, but not always those of about 10%.", "At Ca1, Ca2, Zn1 and Zn2, a coarser mesh of k-points may change the gradient by up to a quarter, or by 0.04 × 10²¹ V/m² where it is small."]}, "run_times": {"this_property": ["r²SCAN single point with electric field gradients, 2 runs (14 atoms): 12 s (324 k-points) and 18 s (675 k-points) on 16 vCPUs (AMD EPYC).", "r²SCAN single point (14 atoms, 324 k-points): 20 s on 16 vCPUs (AMD EPYC).", "Together these used 13 vCPU-minutes."]}}